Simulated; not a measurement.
{"formula": "Ag2InSnTe4", "space_group": "I-42m", "property": "plasma frequency and Fermi velocity", "method": {"name": "r²SCAN+rVV10", "program": "The DFT code and BoltzTraP2 26.3.1", "known_error": "In our tests on 28 metals, its plasma frequencies missed the measured ones by 13% in the median and were mostly too high, most of all in the magnets Fe and FeSn, at 1.7 and 2.6 times the measured."}, "notes": ["BoltzTraP2 interpolated the bands from 84 irreducible k-points. The sums over the Fermi surface are at 300 K, without spin–orbit coupling. The plasma frequency is Drude's, unscreened. All electrons are taken to have one mean free path λ, which isn't calculated. Correlations that make electrons heavier are left out."], "structure": {"cell": {"a": 6.576, "c": 12.751}, "sites": [["Ag", "4d", 0, 0.5, 0.25], ["In", "2a", 0, 0, 0], ["Sn", "2b", 0, 0, 0.5], ["Te", "8i", 0.2428, 0.2428, 0.1318]], "relaxed_in": "r²SCAN+rVV10", "starting_structure": "a calculated one from the Alexandria database"}, "values": {"plasma_frequency_eV": 2.04, "rms_fermi_velocity_1e5_m_per_s": 3.89, "resistivity_times_mean_free_path_1e-16_ohm_m2": 49.2, "lowest_plasma_frequency_eV": 1.1, "highest_plasma_frequency_eV": 2.38, "resistivity_times_mean_free_path_along_best_axis_1e-16_ohm_m2": 38.1, "resistivity_times_mean_free_path_along_worst_axis_1e-16_ohm_m2": 118}, "ground_state": {"method": "r²SCAN+rVV10", "program": "dft", "energy_above_hull_meV_per_atom": 88, "magnetic_order": "none"}, "notes_on_the_results": {"notes": ["The plasma frequency is 2.38 eV in the ab plane and 1.10 along c, with a root mean square of 2.04. On their own k-mesh, these sums have 0.36 states per eV and atom at the Fermi level.", "The resistivity times λ is 38.1 × 10⁻¹⁶ Ω m² in the ab plane and 118 along c, with a harmonic mean of 49.2."]}, "run_times": {"this_property": ["r²SCAN+rVV10 single point with band energies (8 atoms, 200 k-points, bands at 30 k-points): 29 s on 4 vCPUs (AMD EPYC).", "r²SCAN+rVV10 single point with band energies, 2 runs (8 atoms, 200 k-points): 17 s (bands at 84 k-points) and 45 s (bands at 320 k-points) on 16 vCPUs.", "BoltzTraP2, band interpolation and Boltzmann transport, 2 runs (8 atoms, 2 bands): 5 s (30 irreducible k-points) and 5 s (84 irreducible k-points) on 4 vCPUs (AMD EPYC).", "Together these used 19 vCPU-minutes."]}}